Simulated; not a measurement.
{"formula": "LiV2Se4", "space_group": "C2/m", "property": "band gap", "method": {"name": "HSE06, without phonons or spin–orbit coupling", "program": "dft", "known_error": "In our tests HSE06 left no gap in two magnets that are measured to have one of about 1 eV or more."}, "notes": ["The calculation keeps the crystal's symmetry, so it could miss a gap that needs orbitals or charges to order, or atoms to pair.", "The remaining notes are on the crystal's structure and ground state.", "Without a U, r²SCAN can turn an insulating sulfide or selenide with moments into a metal, as r²SCAN did GaV₄S₈ in our tests, though most such metals had no gap in HSE06 either.", "r²SCAN can give a metal moments that are too large, or that the real one lacks, and can choose the wrong order."], "caution": "The crystal's structure or ground state is in some doubt; see the notes after the results.", "values": {"band_gap_eV": 0.0}, "structure": {"cell": {"a": 14.088, "b": 3.509, "c": 6.229, "beta": 112.93}, "sites": [["Li", "2a", 0, 0, 0], ["V", "4i", 0.2497, 0, 0.2699], ["Se", "4i", 0.1439, 0, 0.8262], ["Se", "4i", 0.3718, 0, 0.6869]], "relaxed_in": "r²SCAN", "starting_structure": "a calculated one from the Alexandria database"}, "ground_state": {"method": "r²SCAN", "program": "dft", "energy_above_hull_meV_per_atom": 28, "band_gap_eV": 0.0, "magnetic_order": "ferromagnetic"}, "notes_on_the_results": {"notes": ["Neither spin has a gap at the Fermi level in HSE06.", "The remaining notes are on the crystal's structure and ground state.", "The crystal lies 28 meV per atom above another structure of this formula, one built by analogy with a form of LiTi₂S₄, in space group C2/m too but with its atoms arranged differently."]}, "run_times": {"this_property": ["HSE06 single point with band energies, 2 runs (7 atoms, 135 k-points, bands at 14 k-points, spin-polarised): 97 s to 1.8 min each on 16 vCPUs (Intel Xeon).", "PBEsol+U single point, 6 runs (7 atoms, 16 k-points, spin-polarised): 6 to 9 s each on 4 vCPUs (Intel Xeon), summing to 42 s.", "PBEsol+U search for the lowest filling of the orbitals (7 atoms, 16 k-points, spin-polarised, light settings): 30 s on 4 vCPUs (Intel Xeon).", "Together these used 59 vCPU-minutes."]}}